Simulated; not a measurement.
{"series": "Interstitial F inside the electrode, for amorphous SiO₂ between electrodes, by the electrode", "what_changes": "the electrode", "about": "These values are gathered from the members' own records, and the series may have further members that aren't given here. A pair of members is compared in the methods that have both. The methods disagree on it if two put it in opposite orders, each by more than any stated margin, and it's otherwise too close to tell if one is within that margin. Signs are counted likewise. A percentage is null where the mean size is within the margin. Agreement between methods doesn't show that they're right.", "quantities": [{"quantity": "the formation energy at the electrode's Fermi level, with atoms from their elements, in eV"}, {"quantity": "the shift of the electron barrier at the nearer interface, scaled in proportion to 10¹⁴ defects per cm², in eV", "methods_and_checks": ["Plane-wave PAW DFT, with waves that fade out about a cutoff of 510 eV and end at 561, a shifted 2×2×1 k-mesh and 0.2 eV of Gaussian smearing, extrapolated to none. The meta-GGA r²SCAN relaxed all the atoms, and so did the screened hybrid HSE06 for a defect that was put over 3.5 Å into the oxide. The other values, with the meta-GGA LAK's and the GGA PBEsol's, are single points on r²SCAN's structures. Each functional's last run had a search for lower electronic states, and a free spin unless a note says otherwise. A hybrid gives the oxide the widest gap of these, and is the least suited to the metal. Against 10 measured barriers for electrons, in stacks with stoichiometric interfaces, HSE06 was 1.34 eV off on average (42% of their size), mostly too low. That failed our check, as it did no better between like cases than predicting no change. Against 8 measured barriers for electrons, in stacks with oxidised interfaces, HSE06 was 0.80 eV off on average (25% of their size), mostly too low. That failed our check, as it did no better between like cases than predicting no change. A defect's shift of the barrier had the measured sign in 9 of 9 cases in HSE06, as a median over sites, though 7 of those medians were under 0.1 eV. No formation energy or size of a shift was checked. The members also differ in their sites' own bonding. Each stack has its own density, of 6 to 11 × 10¹³ defects per cm², and no energy is corrected to a lone defect."], "members": [{"member": "Mo(110) with 1.8 more O per nm², 2.8 Å inside the electrode from interface 1", "note": "In r²SCAN the bonding also changed over 5 Å from the defect (Mo7–O154), which is particular to this model, and the bands' shifts include that dipole. ", "HSE06": -0.09, "LAK": -0.08, "r²SCAN": -0.08, "PBEsol": -0.08}, {"member": "Ru(0001) with 1.1 more O per nm², 3.5 Å inside the electrode from interface 2", "note": "With a free spin HSE06 makes a false magnet of this electrode (0.32 μB on its average atom), so its values here have no spin.", "HSE06": -0.01, "LAK": -0.03, "r²SCAN": -0.03, "PBEsol": -0.03}], "agreement": {"margin": 0.02, "all methods": {"on_each_member's_sign": {"agree": 1, "disagree": 0, "too_close_to_tell": 1}, "on_each_pair's_order": {"agree": 1, "disagree": 0}}, "LAK against HSE06": {"on_each_member's_sign": {"agree": 1, "disagree": 0, "too_close_to_tell": 1}, "on_each_pair's_order": {"agree": 1, "disagree": 0}, "mean_difference": -0.005, "mean_absolute_difference_as_percent_of_the_mean_size": 30.0, "mean_absolute_difference_in_changes_between_members_as_percent_of_their_mean_size": 37.5}, "r²SCAN against HSE06": {"on_each_member's_sign": {"agree": 1, "disagree": 0, "too_close_to_tell": 1}, "on_each_pair's_order": {"agree": 1, "disagree": 0}, "mean_difference": -0.005, "mean_absolute_difference_as_percent_of_the_mean_size": 30.0, "mean_absolute_difference_in_changes_between_members_as_percent_of_their_mean_size": 37.5}, "PBEsol against HSE06": {"on_each_member's_sign": {"agree": 1, "disagree": 0, "too_close_to_tell": 1}, "on_each_pair's_order": {"agree": 1, "disagree": 0}, "mean_difference": -0.005, "mean_absolute_difference_as_percent_of_the_mean_size": 30.0, "mean_absolute_difference_in_changes_between_members_as_percent_of_their_mean_size": 37.5}}}]}